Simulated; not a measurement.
{"film": "amorphous In–Ga–Zn oxide (In:Ga:Zn = 5:1:3)", "defect": "one added H", "series": "Added H atoms in amorphous In–Ga–Zn oxide (In:Ga:Zn = 5:1:3), from site to site", "method": "Plane-wave PAW DFT in our DFT code, at the one k-point (¼, ¼, ¼) and at the film's own fixed lattice. r²SCAN found the structures, with the middle of a smooth cutoff at 330 eV in the searches and then at 540 eV. HSE06, DD-PBE0 and HISS are single points at those structures, at 510 eV. DD-PBE0 has 1/ε∞ = 0.255 of exact exchange, by the film's calculated ε∞, and HISS is a double range-separated hybrid. An even number of electrons was relaxed without spin, and then tested for a lower magnetic state in r²SCAN, but in the hybrids only at saddles with a narrow gap. \"HSE06, relaxed\" is no single point, but has each structure converged again in HSE06. At each charge DFT relaxed starting structures about the site, and for a full shell that stayed there a learned potential proposed more. The lowest form at the site was taken, which needn't be the lowest in the cell. Where hops were searched, it then settled, step by step, into any lower minimum that it reaches with its electrons kept, either over less than 0.2 eV or, if that minimum is no hop away, by a way no higher than its lowest hop. Values are for the settled form unless they say otherwise. H was searched throughout one sphere, of radius 3.5 Å about an O, so its forms lie at different places. At +1 it's a hydroxyl. At −1 it was searched as H⁻ on metal, and separately as a hydroxyl beside two electrons that metals trap within 4.2 Å of the H, and a level takes the lower of those in each method unless it says otherwise. That second search mostly began by drawing two metals together as the O between them made way. It had no learned potential, hops or settling, so how fast its form arises is unknown, and charge 0 wasn't started from it. A formation energy has the Fermi level at the conduction edge, counts O from ½O₂ and H from ½H₂ at rest, and has Kumagai and Oba's correction for a charge's images. A level (q/q′) is the Fermi level at which those charges tie. Levels are counted from the same method's conduction edge in the perfect cell, with its atoms at rest, so a negative one is in the gap and a positive one in the band. That edge is at Γ, from a 2×2×2 mesh. Electrons that spread over more than a quarter of the atoms are the band's, and give no value. Atoms' shares and charges, lengths and harmonic wavenumbers are r²SCAN's. A free energy adds the ideal gas and three modes for each atom that comes or goes, and no other change in the film's vibrations or edges. To see whether the glass itself had relaxed, each full shell's form was undone, with any missing O put back in the best of up to 25 holes. A form one hop away wasn't, and may include such a gain. It's the end of one of the lowest few hops, and others may end lower. In, Ga and Zn count as bonded to O within 2.65, 2.35 and 2.5 Å, and to H within 2.45, 2.2 and 2.25. A bond to O is broken or made if it passes that by 0.15 Å on both sides. Coordinates are in Å from the O, the vacant site, the H or the middle of two H.", "film's_making": "The film is modelled by 6 cubic, periodic and stoichiometric cells of 168 atoms, with no surface and no hydrogen of their own. A learned potential cooled each from a melt, at 10 K/ps from 1,900 to 700 K, at no pressure. 2 more of this film's cells were dropped for beginning to crystallise. r²SCAN relaxed the cells to zero pressure, though a cube keeps a shear stress of about 1 GPa, and aged them: it put a vacancy (neutral, and +2) or a proton at each O, or a hydride beside each metal atom, relaxed, undid that and relaxed again, and kept any form that was over 0.04 eV lower with no O–O or metal–metal bond. A wider search can still find lower ones. A sputtered or ALD film isn't made so, and its structure may differ.", "known_errors": "At 34 sites r²SCAN's search was repeated with twice the effort and another seed. Of their 60 forms, 49 kept their energy within 0.05 eV. Seven came out lower, by up to 0.4 eV (about 30% of r²SCAN's gap), and four higher, by up to 0.75. Forms in five compositions were relaxed again in cells eight times as large, in r²SCAN at the lower cutoff and with no new search. Some bare vacancies then gave their electrons to the band, and fell by 0.4 to 1.5 eV (30% of r²SCAN's gap or more), so the small cell can hold forms that a film wouldn't. They were all three neutral ones whose filled level lay within 0.3 eV of the conduction edge, three of 13 from there to 0.7, and seven of nine at +1 within 0.6, but none of 13 deeper forms. With electrons kept at the defect, 39 levels moved by 0.05 eV (root mean square; 4% of that gap), and 81 formation energies by 0.06, but 20 others, in which more than five atoms move over 0.5 Å, by 0.18 (15%). At the same structures, 16 r²SCAN levels differed in VASP by 0.04 eV, and 40 formation energies by 0.07 (root mean squares; 3 and 5% of the gap). From each method's conduction edge, 29 levels lay on average 0.57 eV higher in r²SCAN than in the RPA with G₀W₀'s edge, and 0.40 higher in HSE06 (19 and 14% of G₀W₀'s gap). DD-PBE0's and HISS's differed from the RPA's by 2 and 5% of it (root mean squares), though their gaps are 17% wider. Those tests were made before the hydroxyl was searched at −1. With about twice the starts its energy stayed within 0.05 eV at 17 of 24 sites, fell at six, by up to 0.3 eV (about 25% of r²SCAN's gap), and rose at one, by 0.4. A site then also starts from the whole cell's other minima, which lowered about one in eight, by a median of 0.3 eV and up to 1.2. Others may be missed by as much. In cells eight times as large, 20 forms with two electrons trapped beside one H were relaxed again too. Five of the nine whose filled level lay over r²SCAN's conduction edge or within 0.3 eV of it gave them to the band, but none of 11 deeper ones. With their electrons kept, their levels moved by 0.05 eV (root mean square; 3% of r²SCAN's gap). With the hydroxyl, 13 r²SCAN levels differed in VASP by 0.02 eV (2% of the gap), and 11 lay on average 0.57 eV over the RPA's, HSE06's 0.36 over, DD-PBE0's 0.04 under and HISS's 0.06 over (19, 12, 1 and 2% of G₀W₀'s gap). The correction for images puts its whole charge at the H, which by a model of two point charges lowers its level by about 0.02 eV.", "lab_check": "We found no measured thermodynamic level or formation energy of this defect in an amorphous film, so those and their trends with composition are unchecked. r²SCAN and HSE06 make H a shallow donor in crystalline ZnO, In₂O₃ and β-Ga₂O₃, as H or muonium is observed to be, while DD-PBE0 and HISS put its (+1/−1) level 0.3 eV under β-Ga₂O₃'s conduction edge. In dense amorphous InGaZnO₄ each method makes the lowest H⁺ stabler than the lowest H⁻ up to the conduction edge, in all eight cells, and in HSE06 no neutral atom was stable at any of 58 sites, as measured carriers and muons imply. A hydroxyl beside two trapped electrons, which was searched after that check, is stabler than the cell's lowest H⁺ at the edge in one of them in DD-PBE0 and HISS, and in none in r²SCAN or HSE06. With no bar set, H⁻'s filled level there (at the 50 or so sites where it stood out from the valence band) was on average 27% shallower in HSE06 than a measured state that grows with H but may be OH's, and 3 to 6% deeper in HISS and DD-PBE0. Five of hydrogen's harmonic wavenumbers in crystalline ZnO and In₂O₃ were 5.3% from measured ones in r²SCAN (root mean square, with the stretches' anharmonicity taken out), which just misses our bar of 5%. HSE06's gap of amorphous InGaZnO₄ is 21% under measured ones, and DD-PBE0's and HISS's are 8 to 9% over.", "cell": {"atoms": "In40 Ga8 Zn24 O96", "side_Å": 12.96, "film's_density_g/cm³": 6.31}, "site": "cell 3, site 164, an O that was chosen at random, apart from its cell's others", "cell's_gap_eV": {"r²SCAN": 0.97, "HSE06": 2.04, "DD-PBE0": 2.78, "HISS": 2.94, "HSE06, relaxed": 2.08}, "calculated_static_permittivity_in_the_correction": 14.3, "charges": [{"charge": "+1", "starting_structures": "56, of which 13 went to another place or bonding", "hydrogen_is": "a hydroxyl", "hydrogen": [{"nearest_O_Å": 1.0, "next_O_Å": 1.63, "between_those_O_Å": 2.6, "nearest_O's_metals": "In at 2.21 Å (6 O), In at 2.25 Å (5 O), In at 2.37 Å (6 O)", "Bader_charge_e": 0.61}], "from_the_chosen_site_Å": 3.5, "film's_change": {"furthest_move": "Zn by 0.84 Å", "move_over_0.5_Å": "1 Zn", "bonds_broken": "1 In–O and 1 Zn–O", "bonds_made": "2 Zn–O"}, "atoms_within_3.5_Å_xyz": "H 0.00 0.00 0.00; O 0.51 -0.85 0.12; O -1.09 1.19 0.25; Zn -1.61 0.30 -1.61; In -1.14 -1.99 1.14; O -2.37 -1.16 -0.28; In 2.16 -0.46 1.53; O -0.03 1.34 -2.38; In -1.09 1.13 2.36; In -0.31 2.78 -0.72; O 1.03 1.21 2.46; In 1.46 -2.62 -1.14; O -0.81 -0.97 2.96; O 3.08 -1.60 -0.10; Zn 1.55 0.33 -3.11", "H's_wavenumbers_cm⁻¹": [3003, 1107, 962], "formation_energy_eV": {"r²SCAN": -0.95, "HSE06": -0.78, "DD-PBE0": -0.47, "HISS": -0.42, "HSE06, relaxed": -0.73}, "of_which_the_images'_correction_in_r²SCAN_eV": 0.09, "a_lower_form_one_hop_away": {"hop": "the proton moves to another O", "barrier_in_r²SCAN_eV": 0.71, "formation_energy_eV": {"r²SCAN": -1.01, "HSE06": -0.8, "DD-PBE0": -0.49, "HISS": -0.43, "HSE06, relaxed": -0.75}}}, {"charge": "0", "searched_without": "any start from the hydroxyl beside trapped electrons, which with one electron may be a form too, and the lowest", "starting_structures": "2, of which 1 trapped their charge elsewhere in the film and 1 gave electrons to the conduction band", "no_form": "r²SCAN found none here, and the hybrids weren't tried."}, {"charge": "−1", "searched_as": "H⁻ on metal", "starting_structures": "45, of which 5 went to another place or bonding and 15 gave electrons to the conduction band", "hydrogen_is": "H on metal", "hydrogen": [{"nearest_O_Å": 2.494, "its_metals": "In at 1.76 Å (5 O), Ga at 2.04 Å (4 O)", "Bader_charge_e": -0.41}], "from_the_chosen_site_Å": 3.27, "film's_change": {"furthest_move": "O by 0.95 Å", "move_over_0.5_Å": "2 O", "bonds_broken": "1 In–O", "bonds_made": "2 In–O"}, "atoms_within_3.5_Å_xyz": "H 0.00 0.00 0.00; In -0.69 -0.75 -1.44; Ga 1.74 1.00 0.39; O 1.45 1.49 -1.37; O 2.20 -0.77 1.02; O -0.37 -0.67 2.47; Ga -0.72 1.11 2.29; O 0.84 1.92 1.69; O -1.95 1.67 1.05; Zn 1.95 -1.90 -0.65; O -1.36 -2.45 -0.10; O 1.05 -1.49 -2.37; O -2.88 -0.05 -0.84; O -1.10 0.83 -2.88; In -2.36 1.96 -1.48; In -1.14 -2.55 2.03", "H's_wavenumbers_cm⁻¹": [1664, 811, 565], "highest_filled_Kohn–Sham_level_with_over_8%_on_H,_where_near_or_over_the_valence_edge_eV": {"r²SCAN": -0.93, "HSE06": -1.79, "DD-PBE0": -2.52, "HISS": -2.6, "HSE06, relaxed": -1.81}, "formation_energy_eV": {"r²SCAN": 1.44, "HSE06": 1.3, "DD-PBE0": 0.97, "HISS": 0.88, "HSE06, relaxed": 1.25}, "of_which_the_images'_correction_in_r²SCAN_eV": 0.1, "to_add_for_a_free_energy_eV": {"for its H, against 0.05 bar of H₂": {"100 °C": 0.3}}}, {"charge": "−1", "searched_as": "a hydroxyl beside two trapped electrons", "starting_structures": "92, of which 65 gave electrons to the conduction band, 6 went to another place or bonding and 2 trapped their charge elsewhere in the film", "hydrogen_is": "a hydroxyl", "hydrogen": [{"nearest_O_Å": 1.01, "next_O_Å": 1.67, "between_those_O_Å": 2.66, "nearest_O's_metals": "Ga at 1.89 Å (4 O), In at 2.16 Å (6 O)", "Bader_charge_e": 0.62}], "trapped_electrons": {"of_the_highest_filled_level": "In with 3 O has 19% (and gains 0.68 e), Zn with 3 O has 15% (and gains 0.35 e)", "closest_of_those_metals": "In–Zn at 2.64 Å, against 3.64 in the perfect film"}, "from_the_chosen_site_Å": 3.29, "film's_change": {"furthest_move": "O by 1.87 Å", "move_over_0.5_Å": "4 O, 1 In and 1 Zn", "bonds_broken": "2 In–O and 1 Zn–O", "bonds_made": "2 In–O and 1 Zn–O"}, "atoms_within_3.5_Å_xyz": "H 0.00 0.00 0.00; O 0.77 -0.34 -0.56; O -1.23 0.24 1.10; Ga 2.24 -0.40 0.61; Ga -0.09 -0.22 2.44; O 1.50 0.66 1.93; In -0.23 -1.87 -1.72; O -2.25 -1.25 -1.14; Zn -2.88 -0.70 0.58; O 0.30 -1.99 2.28; In -2.12 0.86 -2.13; In 0.99 2.27 -1.90; Zn -2.03 2.00 1.32; O -0.75 -0.35 -3.15; Zn 1.56 2.67 1.34", "H's_wavenumbers_cm⁻¹": [2842, 1304, 950], "trapped_electrons'_Kohn–Sham_level_eV": {"r²SCAN": 0.04, "HSE06": -0.43, "DD-PBE0": -1.09, "HISS": -0.86, "HSE06, relaxed": -0.53}, "formation_energy_eV": {"r²SCAN": 1.2, "HSE06": 1.11, "DD-PBE0": 0.81, "HISS": 1.02, "HSE06, relaxed": 1.06}, "of_which_the_images'_correction_in_r²SCAN_eV": 0.05, "relaxed_at_+1,_in_r²SCAN_at_the_lower_cutoff": {"over_the_form_given_at_+1_eV": 0.58, "film's_furthest_atom_from_its_first_place_Å": 1.77}}], "level_(+1/−1)_from_the_conduction_edge_eV": {"r²SCAN": 1.07, "HSE06": 0.95, "DD-PBE0": 0.64, "HISS": 0.65, "HSE06, relaxed": 0.9}, "that_level_with_each_form_at_−1_eV": {"searched as H⁻ on metal": {"r²SCAN": 1.19, "HSE06": 1.04, "DD-PBE0": 0.72, "HISS": 0.65, "HSE06, relaxed": 0.99}, "searched as a hydroxyl beside two trapped electrons": {"r²SCAN": 1.07, "HSE06": 0.95, "DD-PBE0": 0.64, "HISS": 0.72, "HSE06, relaxed": 0.9}}, "that_level_with_the_lower_forms_one_hop_away_eV": {"r²SCAN": 1.1, "HSE06": 0.96, "DD-PBE0": 0.65, "HISS": 0.65, "HSE06, relaxed": 0.91}, "stable_charge_at_the_conduction_edge,_before_any_hop": {"r²SCAN": "+1", "HSE06": "+1", "DD-PBE0": "+1", "HISS": "+1", "HSE06, relaxed": "+1"}, "those_methods_agree_on_it": true, "notes": ["In the second form at −1, in r²SCAN, the highest filled level lies over the conduction edge or within 0.3 eV of it, so in a larger cell the band may take its electrons.", "In the second form at −1, the film doesn't go back once the defect is undone, but in r²SCAN stays 0.62 eV over where it began."], "note_on_the_runs": "A run of rough relaxations has up to four, with the time of all and the steps of the longest.", "run_times": ["rough r²SCAN relaxations of a search, in our DFT code, 32 runs (168 to 169 atoms): 75 to 615 s each on 8 vCPUs (AMD EPYC, Intel Xeon).", "relaxations with a learned potential, and not DFT, 2 runs (169 atoms): 7 to 9 s each on one shared H100.", "r²SCAN relaxation and single point, in our DFT code, 5 runs (168 to 169 atoms): 171 to 667 s each on 8 vCPUs (AMD EPYC, Intel Xeon).", "single points in HSE06, DD-PBE0, HISS, with the search for lower states, in our DFT code, 3 runs (168 to 169 atoms): 38 to 52 s each on one H200.", "HSE06 relaxation and single point, in our DFT code, 3 runs (168 to 169 atoms): 21 to 24 s each on one H200.", "r²SCAN force constants by finite differences, in our DFT code, 3 runs (169 atoms): 233 to 737 s each on 8 vCPUs (AMD EPYC, Intel Xeon).", "the molecule H₂ in each method, in our DFT code (2 atoms): 44 s on one H200.", "rough r²SCAN relaxations of a search, in our DFT code, 25 runs (168 to 169 atoms): 125 to 1,599 s each on 4 vCPUs (AMD EPYC, Intel Xeon).", "single points in HSE06, DD-PBE0, HISS, with the search for lower states, in our DFT code (169 atoms): 43 s on one H100.", "HSE06 relaxation and single point, in our DFT code (169 atoms): 28 s on one H100.", "single points in r²SCAN, HSE06, DD-PBE0, HISS, with the search for lower states, in our DFT code (168 atoms): 120 s on one H200.", "single points in HSE06, with the search for lower states, in our DFT code (168 atoms): 35 s on one H200."]}